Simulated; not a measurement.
{"formula": "Cs2ReCl6", "space_group": "Fm-3m", "property": "electric field gradients and quadrupole couplings", "method": {"name": "r²SCAN+rVV10", "program": "dft", "known_error": "In our tests on 74 crystals, none a known magnet or with a U, 83 quadrupole couplings lay typically 10% from the measured ones, but small ones can be far off, and in four salts with nearly degenerate d orbitals Fe's Mössbauer splittings were mostly 1.6 to 3 times too large."}, "notes": ["The gradients are for atoms at rest. Vzz is the tensor's principal value of largest size. A coupling is the size of eQVzz/h, for the isotope's tabulated quadrupole moment Q (Stone, IAEA, INDC(NDS)-0833, 2021).", "Spin–orbit coupling is left out, which can move the gradients at and beside Re. In our tests it moved some heavy elements' by next to nothing, and Bi's in Bi₂Se₃ by over half.", "The gradients are those of the magnetic state, whose order, uneven filling of the orbitals or slight distortion can give a site a gradient or an asymmetry that the structure's symmetry forbids. Where it makes a site's atoms differ, the largest is given. An NQR line leaves out the hyperfine field of that order, which would split it.", "The remaining notes are on the crystal's structure and ground state.", "Without a U, the gap in r²SCAN+rVV10 of a compound with moments on an open d shell can be several times too narrow.", "The magnetic orders were compared without spin–orbit coupling, which is strong on Re, and can change which is lowest.", "r²SCAN+rVV10 can choose the wrong magnetic order, or give one to a crystal that really has none."], "structure": {"cell": {"a": 10.168}, "sites": [["Cs", "8c", 0.25, 0.25, 0.25], ["Re", "4a", 0, 0, 0], ["Cl", "24e", 0.233, 0, 0]], "relaxed_in": "r²SCAN+rVV10", "starting_structure": "a measured one from the Crystallography Open Database"}, "values": {"sites": {"Cs": {"Vzz_1e21_V_per_m2": 0.034, "asymmetry": 0.0, "isotope": "133Cs", "quadrupole_coupling_size_MHz": 0.0028, "highest_NQR_line_MHz": 0.0006}, "Re": {"Vzz_1e21_V_per_m2": null}, "Cl": {"Vzz_1e21_V_per_m2": 14.5, "asymmetry": 0.0, "Vzz_axis": "along ⟨100⟩ (towards a neighbouring Re)", "isotope": "35Cl", "quadrupole_coupling_size_MHz": 28.7, "highest_NQR_line_MHz": 14.4}}}, "ground_state": {"method": "r²SCAN+rVV10", "program": "dft", "energy_above_hull_meV_per_atom": 0, "magnetic_order": "antiferromagnetic"}, "notes_on_the_results": {"notes": ["In 10²¹ V/m², Vzz comes out as +0.01 (asymmetry 0.00) at Re. That isn't given as a value, since this run lacks the harder PAW data that we use for that element.", "Among the atoms of Cl, Vzz lies along 3 different directions.", "By Löwdin's projections, Cl's p orbital along the axis of Vzz holds 1.64 electrons, and the two across it 1.86 each on average. These counts move charge from anions to cations, so they compare only between sites with like neighbours, and to about 0.03 electron. In our tests such counts followed large changes of a gradient, but not always those of about 10%."]}, "run_times": {"this_property": ["r²SCAN+rVV10 single point with electric field gradients (18 atoms, 108 k-points, spin-polarised): 20 s on 16 vCPUs (AMD EPYC).", "r²SCAN+rVV10 single point (18 atoms, 108 k-points, spin-polarised): 25 s on 16 vCPUs (AMD EPYC).", "Together these used 12 vCPU-minutes."]}}